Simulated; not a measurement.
{"material": "amorphous Ge₄₈Si₁₆S₃₆", "nominal_atomic_percent": {"Ge": 48.0, "S": 36.0, "Si": 16.0}, "how_its_cells_were_made": "A learned potential (a NEP) cooled 6 melts of about 100 atoms (starting temperature 1200 K) at 0.7 K/ps, under 0.3 GPa, and another, PET-MAD, annealed them. VASP, in r²SCAN+rVV10 without spin, then relaxed each glass's atoms and volume at 0 K. The melts were cooled under a load, which was chosen to bring six trial glasses near their measured densities. So fast a quench leaves more disorder than a real glass has, and the composition may really crystallise or unmix.", "cell": "Number 3 of 6. One cell's values scatter about the glass's.", "atoms_in_the_cell": {"Ge": 48, "S": 36, "Si": 16}, "structure": {"method": "A learned potential's quench, last relaxed in r²SCAN+rVV10 by our DFT code.", "cubic_cell_side_angstrom": 13.292, "positions_angstrom": {"Ge": [[8.5, 0.24, 9.99], [0.75, 2.09, 12.59], [0.76, 13.13, 4.26], [12.29, 11.86, 3.07], [5.55, 11.21, 9.75], [2.89, 12.6, 1.33], [11.69, 9.97, 10.49], [1.95, 10.31, 9.09], [12.37, 12.63, 7.72], [10.11, 5.11, 10.92], [8.68, 10.6, 12.96], [7.98, 9.22, 9.3], [10.35, 5.42, 4.73], [1.08, 0.08, 6.65], [12.27, 12.16, 0.59], [4.08, 9.23, 9.54], [12.41, 8.48, 1.13], [11.56, 1.26, 0.04], [11.15, 10.11, 12.95], [4.27, 13.13, 8.94], [4.28, 1.93, 10.43], [12.99, 6.69, 8.54], [5.05, 7.88, 7.6], [7.26, 6.92, 8.26], [9.22, 5.66, 7.22], [4.99, 0.66, 6.74], [12.32, 12.29, 10.12], [10.24, 9.51, 8.52], [2.85, 1.86, 6.61], [1.33, 12.0, 10.89], [9.21, 3.86, 9.03], [9.23, 0.05, 7.59], [4.62, 11.81, 5.59], [7.41, 9.43, 5.79], [11.91, 7.53, 5.11], [7.15, 2.49, 9.67], [10.97, 7.46, 7.46], [10.44, 11.29, 6.8], [0.67, 5.73, 12.13], [1.22, 11.42, 13.28], [0.4, 8.62, 9.88], [2.91, 12.05, 3.76], [7.81, 11.24, 10.75], [11.93, 9.37, 3.42], [2.79, 11.82, 7.37], [1.43, 9.04, 0.45], [0.98, 5.4, 6.7], [10.75, 0.68, 10.98]], "S": [[1.83, 10.01, 3.86], [4.72, 12.15, 0.01], [0.64, 5.32, 2.38], [6.52, 5.78, 0.02], [5.03, 8.95, 5.51], [3.23, 3.35, 8.66], [5.82, 0.66, 2.86], [11.23, 1.35, 7.43], [3.89, 7.72, 11.2], [3.24, 6.86, 3.18], [6.87, 10.7, 7.81], [4.63, 4.04, 2.01], [10.97, 3.39, 2.5], [5.94, 4.0, 6.3], [9.46, 6.58, 1.67], [3.57, 6.25, 7.12], [2.64, 3.03, 4.64], [6.05, 5.37, 9.52], [7.29, 8.93, 0.25], [2.01, 3.97, 12.41], [7.43, 11.42, 4.64], [9.27, 7.18, 11.4], [4.88, 9.49, 2.27], [0.8, 7.27, 5.41], [13.03, 3.26, 9.73], [8.28, 12.35, 1.07], [2.12, 0.89, 11.15], [2.2, 1.6, 1.4], [6.5, 1.83, 13.18], [10.42, 13.02, 3.77], [9.66, 9.55, 3.23], [8.31, 1.44, 6.04], [12.25, 4.12, 5.44], [9.72, 3.83, 12.75], [6.74, 6.63, 3.64], [7.76, 3.62, 2.66]], "Si": [[6.35, 13.23, 0.88], [10.67, 4.92, 1.0], [12.68, 6.09, 0.82], [6.44, 5.18, 2.07], [4.76, 4.69, 7.94], [12.45, 5.27, 10.34], [6.71, 2.2, 7.25], [1.21, 2.0, 3.4], [9.53, 11.24, 4.49], [1.8, 7.82, 11.71], [6.12, 2.51, 1.87], [5.03, 7.85, 3.61], [2.82, 8.84, 2.39], [8.23, 7.07, 13.27], [12.88, 3.76, 3.39], [11.11, 2.38, 9.35]]}}, "density": {"method": "The volume that VASP's r²SCAN+rVV10 gave after the learned potential's quench.", "known_error": "It was about 4% under the measured density in 32 chalcogenide glasses and films.", "g_per_cm3": 3.6}, "thermal_conductivity": {"method": "Calculated by the harmonic theory of Allen and Feldman, in r²SCAN+rVV10 without spin, by our plane-wave PAW DFT code. That relaxed the cell's atoms again at its volume, to 0.003 eV/Å, and found its force constants by perturbation theory, at 300 eV and Γ. They were interpolated to 4×4×4 wavevectors, with the long-ranged forces of the Born charges. A mode's diffusivity sums its couplings to the others by the heat flux, and we gave that sum's delta function a Gaussian's standard deviation of 0.65 meV, which is four spacings of the lower half of the modes. The modes have Bose–Einstein statistics, and the structure is frozen at every temperature. Anharmonicity, the long free paths of sound waves, any electrons' heat and a film's interfaces are left out.", "known_error": "It usually reads low, and it failed its check on changes. For about 35 chalcogenide glasses and films at room temperature, it gave a median of about 0.75 of the measured value, and 0.6 to 1.15 for eight in ten. Most bulk selenides read about 0.7, as did Ge₂Sb₂Te₅, the best-measured film, while one laboratory's films and two Te-rich glasses mostly read high. It followed the changes among bulk Ge–Ga–Se glasses, but among like tellurides it did worse than assuming none. Other temperatures are unchecked, and many such glasses soften or crystallise below 600 K.", "at_300_k_w_per_m_k": 0.297, "along_x_y_and_z_at_300_k_w_per_m_k": [0.29, 0.348, 0.253], "by_temperature_w_per_m_k": {"100 K": 0.243, "150 K": 0.272, "200 K": 0.286, "250 K": 0.293, "300 K": 0.297, "400 K": 0.301, "500 K": 0.304, "600 K": 0.305}}, "dielectric_response": {"method": "Perturbation theory in r²SCAN+rVV10 by our DFT code, on one shifted k-point, with the ions' part from the harmonic modes at Γ. One soft mode can dominate that part in a cell.", "known_error": "These weren't checked against measurements, and defect levels in a quenched cell's gap can inflate them. In 99 chalcogenide cells the electronic constant was a median 6% above that of a method in VASP, and the static one 9%. In this cell, the program warned that the k-points may be too few for this response.", "electronic_dielectric_constant": 13.0, "static_dielectric_constant": 22.6, "mean_born_charges_e": {"Ge": 0.7, "S": -1.91, "Si": 2.21}}, "run_times": ["r²SCAN+rVV10 relaxation, perturbation theory with a field and Allen–Feldman sums in our DFT code (100 atoms): 604 s on 16 vCPUs (AMD EPYC)."]}